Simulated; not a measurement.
{"formula": "LaMgAuP2", "space_group": "P3m1", "property": "piezoelectric response", "method": {"name": "r²SCAN, from the Berry phases and stresses of strained cells, the Born charges and the vibrations at Γ, at 0 K", "program": "dft", "known_error": "In our tests of r²SCAN on three crystals like wurtzite, d₃₃ was 2 to 20% from the measured one, and a soft crystal's coefficients, or those whose electrons' and atoms' parts largely cancel, can be much further off."}, "notes": ["The coefficients are the independent ones of one domain, in Voigt's notation, with x along a and y in the plane of a and b. e is for a held strain, and d for a free crystal. Both change sign in the inverted crystal.", "The values leave out spin–orbit coupling."], "caution": "Some of these results are doubtful; see the notes after them.", "structure": {"cell": {"a": 4.243, "c": 6.985}, "sites": [["La", "1a", 0, 0, 0], ["Mg", "1b", "1/3", "2/3", 0.4005], ["Au", "1c", "2/3", "1/3", 0.664], ["P", "1b", "1/3", "2/3", 0.7658], ["P", "1c", "2/3", "1/3", 0.2674]], "relaxed_in": "r²SCAN", "starting_structure": "a calculated one, made by putting other elements into a structure from the Materials Project or the Crystallography Open Database and relaxing it with the learned potential PET-OMat"}, "values": {"largest_longitudinal_e_C_per_m2": 1.1, "largest_longitudinal_d_pC_per_N": 9.6, "largest_shear_d_pC_per_N": 15.8, "size_of_hydrostatic_d_pC_per_N": 6.5, "largest_longitudinal_g_mV_m_per_N": 42.7, "largest_thickness_coupling_k2_percent": 4.2, "largest_shear_thickness_coupling_k2_percent": 3.7, "largest_clamped_film_e31f_C_per_m2": 0.88, "largest_harvesting_figure_GPa": 3.8, "e_C_per_m2": {"e15": -0.49, "e22": 0.19, "e31": 0.11, "e33": 1.1}, "d_pC_per_N": {"d15": -15.6, "d22": 1.1, "d31": -1.5, "d33": 9.6}, "elastic_constants_GPa": {"C11": 155, "C12": 47.9, "C13": 44.1, "C33": 129, "C44": 30.7, "C14": 4.4}}, "ground_state": {"method": "r²SCAN", "program": "dft", "energy_above_hull_meV_per_atom": 0, "magnetic_order": "none"}, "notes_on_the_results": {"notes": ["The longitudinal e is largest in size along c, at +1.10 C/m². Of that, +0.18 comes from the electrons with the atoms held, and +0.92 from the atoms' shifts.", "A plate's most nearly longitudinal thickness vibration has a coupling k² of up to 4.2%, with the plate's normal along c. Along it, the static permittivity with the cell held is 24.3, and the stiffness against stretching is 129 GPa. A shear thickness vibration's k² is up to 3.7%, with the normal along (x, y, z) = (0.00, 1.00, 0.02). Its motion is along (x, y, z) = (0.00, 0.03, 1.00), with an e of 0.48 C/m² in size and a stiffness at zero field of 30.6 GPa. The static permittivity along that normal is 22.4.", "In a film that its substrate holds in the plane, the transverse coefficient e₃₁,f, which is the charge on its faces for a stretch in the plane, is up to 0.88 C/m² in size, with the film's normal along (x, y, z) = (0.00, 0.84, 0.55). With that normal, e₃₁,f is +0.88 C/m² for a stretch along (x, y, z) = (0.00, −0.55, 0.84), against −0.08 for one across that. Of the +0.88, +0.14 comes from the electrons with the atoms held, and +0.74 from the atoms' shifts, to which the vibration at 231 cm⁻¹ (89% P, by kinetic energy) gives +0.55. The harvesting figure e₃₁,f²/ε is up to 3.8 GPa, with the normal along (x, y, z) = (0.00, 0.84, 0.54), where the film's relative permittivity is 23.0.", "In size, the largest longitudinal d is 9.6 pC/N, along c. The largest voltage coefficient g of a plate with electrodes on its faces, which is d over the free crystal's permittivity, both along its normal, is 42.7 mV m/N, along c. The largest shear coefficient of any cut is 15.8 pC/N in size, with the field along a, and the shear in a plane that contains the field. The hydrostatic coefficient, which is the polarisation that an equal pressure on all sides gives, is 6.5 pC/N in size. For a field along the polar axis, in whichever sense gives the larger result, the least of the three principal strain coefficients is −1.5 pC/N.", "A run warned that its k-mesh is coarse for the Berry phase, since the states at two neighbouring points overlap by only 0.76. So e and the figures that follow from it may be off, by an amount that we haven't tested.", "The remaining notes are on the crystal's structure and ground state.", "At its size, the gap in r²SCAN is typically 20 to 40% too narrow, by our tests, and can be under half the real one."]}, "run_times": {"this_property": ["r²SCAN DFPT Γ-point phonons, permittivity and Born charges with their ground state (5 atoms, 243 k-points, 576-point k-mesh for the density and further k-points of its own for the field's response): 50 s on 16 vCPUs (Intel Xeon).", "r²SCAN single point with Berry-phase polarisation, 5 runs (5 atoms, 320 k-points): 7 to 26 s each on 4 vCPUs, summing to 92 s.", "Together these used 19 vCPU-minutes."]}}